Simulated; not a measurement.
{"formula": "Li2In2SiS6", "space_group": "Cc", "property": "relaxed structure and ground state", "method": {"name": "rev-vdW-DF2", "program": "VASP 6.6.1", "in_general": "The crystal is relaxed with density functional theory in VASP, a plane-wave PAW code, using rev-vdW-DF2, a nonlocal van der Waals functional, with spin. DFT starts from a learned potential's guess (PET-MAD or PET-OMat) where that lies near the starting structure, and from the starting structure too where the guess goes far. A few collinear magnetic orders are tried wherever a moment survives, and the relaxation keeps the starting symmetry unless such an order lowers it. All this is at 0 K, for perfectly ordered crystals, without zero-point energy, spin–orbit coupling or a Hubbard U. VASP gives the energies, forces and stresses, and our own optimiser moves the atoms and the cell, with the stress corrected for the finite cutoff."}, "structure": {"cell": {"a": 12.126, "b": 7.005, "c": 12.117, "beta": 110.33}, "sites": [["Li", "4a", 0, 0.103, 0], ["Li", "4a", 0.2092, 0.2996, 0.6614], ["In", "4a", 0.0235, 0.3974, 0.311], ["In", "4a", 0.343, 0.0715, 0.006], ["Si", "4a", 0.2753, 0.2338, 0.2495], ["S", "4a", 0.0182, 0.2507, 0.496], ["S", "4a", 0.1986, 0.2658, 0.0635], ["S", "4a", 0.2045, 0.0166, 0.7983], ["S", "4a", 0.2302, 0.4794, 0.3293], ["S", "4a", 0.3941, 0.2355, 0.6186], ["S", "4a", 0.4616, 0.2447, 0.3034]], "relaxed_in": "rev-vdW-DF2", "starting_structure": "a measured one from the Crystallography Open Database", "before_relaxation": {"space_group": "Cc", "cell": {"a": 12.074, "b": 7.022, "c": 12.08, "beta": 110.06}, "sites": [["Li", "4a", 0, 0.0979, 0], ["Li", "4a", 0.2106, 0.3069, 0.6538], ["In", "4a", 0.0235, 0.402, 0.3089], ["In", "4a", 0.3443, 0.0703, 0.0039], ["Si", "4a", 0.2761, 0.2326, 0.2491], ["S", "4a", 0.0171, 0.2553, 0.4912], ["S", "4a", 0.2023, 0.2611, 0.0637], ["S", "4a", 0.2066, 0.0141, 0.7994], ["S", "4a", 0.2287, 0.4776, 0.3252], ["S", "4a", 0.397, 0.2287, 0.6183], ["S", "4a", 0.4616, 0.2431, 0.3035]]}}, "values": {"volume_Å3_per_atom": 21.94, "density_g_per_cm3": 3.19, "formation_energy_eV_per_atom": -0.915, "band_gap_eV": 2.0, "least_direct_gap_eV": 2.0, "magnetic_order": "none"}, "measured": ["Measured at an unlisted temperature: a = 12.074 Å, b = 7.022 Å, c = 12.080 Å and β = 110.06° (Yin et al., Inorganic Chemistry, 2012; COD 4329223). The relaxed volume is 0.3% larger. In the measured cell, the relaxed fractional coordinates put every atom within 0.09 Å of its measured place."], "notes_on_the_results": {"notes": ["Relaxed Li₂In₂SiS₆: space group Cc, 22 atoms in the primitive cell, 21.94 Å³ per atom, 3.19 g/cm³", "Neighbours: Li1 and Li2 have 4 S at 2.49 to 2.60 Å [LiS₄, with angles of 87 to 123°]. In1 and In2 have 4 S at 2.49 to 2.54 Å [InS₄, with angles of 93 to 119°]. Si has 4 S (1 at 2.12, 2 at 2.13 and 1 at 2.14 Å) [SiS₄ tetrahedron, angles 104 to 116°]. S1 and S5 have 2 In at 2.49 to 2.51 Å and 2 Li at 2.49 to 2.51 Å. S2, S3, S4 and S6 have 1 Si at 2.12 to 2.14 Å, 1 In at 2.50 to 2.54 Å and 1 Li at 2.50 to 2.60 Å. The shortest Li–Si distance is 3.45 Å, In–Si 3.51 Å, In–In 3.74 Å, Li–In 3.81 Å and Li–Li 3.84 Å.", "DFT ends in this structure both from the starting structure and from a learned potential's guess.", "Formation energy: −0.915 eV per atom, from bcc Li (space group Im-3m), tetragonal In (space group I4/mmm), Si (space group Fd-3m) and orthorhombic S₈ (space group Fddd).", "Magnetism: no moments survive from a start with parallel spins.", "Band gap (rev-vdW-DF2): 2.00 eV, direct, at Γ."]}, "run_times": {"this_calculation": ["The learned potential PET-MAD, first guess at the structure, which DFT may not use (22 atoms): 13 s on 4 vCPUs (AMD EPYC).", "VASP, rev-vdW-DF2 single point, 3 runs (22 atoms): from 94 s (15 k-points, spin-polarised, light settings) to 3.6 min (63 k-points) on 32 vCPUs (AMD EPYC), summing to 6.8 min.", "The learned potential PET-OMat, finite-difference Hessian to precondition DFT's relaxation, 2 runs (22 atoms): 12 to 14 s each on 4 vCPUs (AMD EPYC).", "VASP, rev-vdW-DF2 relaxation, 2 runs (22 atoms): 2.4 min (15 k-points, 3 steps) and 4.0 min (9 k-points, 5 steps) on 32 vCPUs (AMD EPYC).", "VASP, rev-vdW-DF2 single point with band energies (22 atoms, 24 k-points, bands at 59 k-points): 6.0 min on 32 vCPUs (AMD EPYC).", "Together these used 10 vCPU-hours."]}}